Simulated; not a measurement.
{"formula": "Cs3Cu8Se6", "space_group": "C2/m", "property": "Bader charges", "method": {"name": "r²SCAN, with Bader's analysis of the density", "program": "our DFT code", "known_error": "In our tests on over 100 crystals, our DFT code's and VASP's mean charges of an element differed by 0.01 e in the median, and by about 0.3 e at most, in perchlorates, where our DFT code's match a calculation with all the electrons."}, "notes": ["Sites are numbered by element in the order of the structure's list, and are given only where an element's atoms differ by 0.05 e or more.", "A Bader charge is not an oxidation state: in a salt it's usually smaller, and in an alloy it also counts how the atoms share the space.", "Our own script averages the atoms' charges, and gives any maximum of the density on a bond between two like atoms of a non-metal or metalloid to those atoms.", "Electrons between the atoms, as in an electride, count as an atom's unless the density has a maximum there."], "structure": {"cell": {"a": 19.136, "b": 4.021, "c": 10.502, "beta": 108.73}, "sites": [["Cs", "2a", 0, 0, 0], ["Cs", "4i", 0.192, 0, 0.3081], ["Cu", "4i", 0.0178, 0, 0.6341], ["Cu", "4i", 0.197, 0, 0.9114], ["Cu", "4i", 0.3962, 0, 0.2172], ["Cu", "4i", 0.425, 0, 0.4633], ["Se", "4i", 0.1487, 0, 0.6548], ["Se", "4i", 0.3352, 0, 0.9827], ["Se", "4i", 0.4664, 0, 0.7009]], "relaxed_in": "r²SCAN", "starting_structure": "a measured one from the Crystallography Open Database"}, "values": {"mean_charges_e": {"Cs": 0.77, "Cu": 0.35, "Se": -0.84}, "charges_of_unlike_sites_e": {"Cu1": 0.31, "Cu2": 0.42, "Cu3": 0.35, "Cu4": 0.31, "Se1": -0.81, "Se2": -0.88, "Se3": -0.84}, "mean_basin_volumes_Å3": {"Cs": 35.2, "Cu": 13.5, "Se": 28.2}}, "ground_state": {"method": "r²SCAN", "program": "our DFT code", "energy_above_hull_meV_per_atom": 17, "magnetic_order": "none"}, "run_times": {"this_property": ["Our DFT code, r²SCAN single point with Bader charges (17 atoms, 240 k-points): 41 s on 16 vCPUs (AMD EPYC)."]}}